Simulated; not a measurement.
{"formula": "Na3Au(S2O3)2·2H2O", "space_group": "P2_1/c", "property": "spin–orbit splittings at the band edges", "method": {"name": "r²SCAN with spin–orbit coupling", "program": "dft", "known_error": "In our tests on 11 semiconductors with no atom heavier than tellurium, r²SCAN's split-off energies were typically 5% under the measured ones (in Carrier and Wei, arXiv:cond-mat/0403409), while its gaps are usually too narrow, and its spin splittings have had only one test against measurement (Sakano et al., arXiv:1205.3005)."}, "notes": ["The bands, and so the gap, were made self-consistent with spin–orbit coupling, with no atom moved.", "The crystal has an inversion, which with time reversal keeps every level twofold, so no band's spins are split.", "Coordinates of k are in the reciprocal axes of the conventional cell.", "The remaining notes are on the crystal's structure and ground state.", "In our tests on compounds of Rh, Ir, Pd, Pt or Au with oxygen or a halogen, the gap in r²SCAN was typically 30 to 50% narrower than HSE06's, which may itself be too wide.", "With spin–orbit coupling a gap in r²SCAN is usually too narrow, so it needn't be nearer the real one than the gap without."], "caution": "The crystal's structure or ground state is in some doubt; see the notes after the results.", "structure": {"cell": {"a": 5.43, "b": 11.355, "c": 18.143, "beta": 97.93}, "sites": [["Na", "4e", 0.1495, 0.1748, 0.2829], ["Na", "4e", 0.1832, 0.5891, 0.8752], ["Na", "4e", 0.2567, 0.6045, 0.0886], ["Au", "4e", 0.3512, 0.066, 0.9281], ["H", "4e", 0.0229, 0.1923, 0.1277], ["H", "4e", 0.123, 0.6724, 0.6297], ["H", "4e", 0.2211, 0.6691, 0.341], ["H", "4e", 0.3168, 0.7038, 0.6975], ["S", "4e", 0.1457, 0.1732, 0.0067], ["S", "4e", 0.2797, 0.1569, 0.4992], ["S", "4e", 0.3766, 0.0345, 0.741], ["S", "4e", 0.4691, 0.0393, 0.158], ["O", "4e", 0.0748, 0.7202, 0.3349], ["O", "4e", 0.1159, -0.0003, 0.7213], ["O", "4e", 0.1557, 0.0915, 0.5533], ["O", "4e", 0.1785, 0.7362, 0.6633], ["O", "4e", 0.2017, 0.1152, 0.4225], ["O", "4e", 0.4056, 0.163, 0.7462], ["O", "4e", 0.4485, 0.6539, 0.983], ["O", "4e", 0.4677, 0.0177, 0.3113]], "relaxed_in": "r²SCAN", "starting_structure": "a calculated one from the Materials Project"}, "values": {"r²SCAN_gap_without_the_coupling_eV": 3.75, "r²SCAN_gap_with_the_coupling_eV": 3.64, "valence_top_at": "near k = (0, 0.5, 0.33)", "conduction_bottom_at": "Γ", "valence_spin_splitting_meV": 0, "valence_spin_splitting_coefficient_α_eV_Å": 0, "conduction_spin_splitting_meV": 0, "conduction_spin_splitting_coefficient_α_eV_Å": 0}, "ground_state": {"method": "r²SCAN", "program": "dft", "energy_above_hull_meV_per_atom": 49, "magnetic_order": "none"}, "notes_on_the_results": {"notes": ["Without the coupling, neither edge is a threefold level that lies clear of the other bands, so no split-off energy is given.", "The remaining notes are on the crystal's structure and ground state.", "The ground state's band edges weren't searched for again with spin–orbit coupling, so its gap with that may be too wide."]}, "run_times": {"this_property": ["r²SCAN+SOC single point with band energies (80 atoms, 8 k-points, with a search for the band edges over many further k-points): 65 s on 16 vCPUs (AMD EPYC)."]}}